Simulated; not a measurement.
{"formula": "SrFeOS", "space_group": "P2_1/m", "property": "effective masses", "method": {"name": "r²SCAN without spin–orbit coupling or phonons, as the bare bands' conductivity masses, averaged over each edge's carriers at 300 K", "program": "The DFT code and BoltzTraP2 26.3.1", "known_error": "We have no test on magnets or on bands as narrow as its holes', whose masses depend strongly on the functional, and whose real carriers often hop as small polarons."}, "notes": ["A carrier's mass is the harmonic mean over directions.", "The distance to the next band is the least at one k-point, among the states within 0.1 eV of the edge.", "The moments are held in their order, which a real crystal may have lost at 300 K. Another order, even of nearly the same energy, can halve or double a heavy mass.", "Values are capped at 50 mₑ. A heavier mass is only rough, and the interpolation's noise can make it far too light.", "The remaining notes are on the crystal's structure and ground state.", "r²SCAN can choose the wrong magnetic order, or give one to a crystal that really has none.", "r²SCAN puts the magnetic metals Cr, Fe and Co too low in energy beside many of their compounds, so this crystal's energy above the hull may be too high."], "caution": "Some of these results are doubtful; see the notes after them.", "structure": {"cell": {"a": 3.746, "b": 4.471, "c": 8.614, "beta": 96.86}, "sites": [["Sr", "2e", 0.1865, 0.25, 0.3108], ["Fe", "2e", 0.2647, 0.25, 0.9417], ["O", "2e", 0.7853, 0.25, 0.0307], ["S", "2e", 0.295, 0.25, 0.6641]], "relaxed_in": "r²SCAN", "starting_structure": "a calculated one from the Open Quantum Materials Database"}, "values": {"electron_mass_mₑ": 1.5, "electron_masses_by_direction_mₑ": {"along b": 1.0, "at 2° from c": 1.2, "at 2° from the normal to the bc plane": 5.2}, "electron_density_of_states_mass_mₑ": 1.4, "effective_density_of_conduction_states_at_300_K_per_cm3": 4.2e+19, "distance_to_the_next_conduction_band_of_its_spin_eV": 0.15, "hole_mass_mₑ": 8.0, "hole_masses_by_direction_mₑ": {"along b": 2.9, "at 6° from c": 43, "at 6° from the normal to the bc plane": "over 50"}, "hole_density_of_states_mass_mₑ": 16, "effective_density_of_valence_states_at_300_K_per_cm3": 1.7e+21, "distance_to_the_next_valence_band_of_its_spin_eV": 0.0}, "ground_state": {"method": "r²SCAN", "program": "dft", "energy_above_hull_meV_per_atom": 220, "magnetic_order": "antiferromagnetic", "kind_of_order_is_decided_in_this_method": false}, "notes_on_the_results": {"notes": ["Holes: 2.92 mₑ along b, 43.1 at 6° from c and 140 at 6° from the normal to the bc plane, with a harmonic mean of 8.04. Their density-of-states mass, with all bands and valleys, is 16.5 mₑ. At the edge's own wavevector, the next band of its spin lies 0.02 eV lower. Among the states within 0.1 eV of the edge, that vertical distance falls to zero.", "The gap of these bands, 0.96 eV, is well under HSE06's, 2.65, but HSE06 can overstate the gaps of such compounds, so either may be the nearer.", "The magnetic cell is twice as large as the crystal's primitive cell. That folds the bands, so the next band can be the same one, brought from another wavevector.", "The remaining notes are on the crystal's structure and ground state.", "The crystal's relaxation began in space group P4/nmm with 8 atoms in the primitive cell, and didn't keep that symmetry.", "The magnetic order is undecided, since the states that were compared may fill their orbitals differently.", "Against the structure on which the magnetic orders were first compared, the lowest one's relaxation strains the crystal by up to 12.2% and shifts atoms by up to 0.30 Å.", "Without a U, the gap in r²SCAN of a compound with moments on an open d shell can be several times too narrow."]}, "run_times": {"this_property": ["r²SCAN single point with band energies, 6 runs (16 atoms, 140 k-points, spin-polarised): from 19 s (bands at 1 k-point) to 45 s (bands at 320 k-points) on 16 vCPUs (AMD EPYC), summing to 3.4 min.", "BoltzTraP2, band interpolation and Boltzmann transport (16 atoms, 14 bands, 569 irreducible k-points): 7 s on 4 vCPUs (AMD EPYC).", "Together these used 55 vCPU-minutes."]}}